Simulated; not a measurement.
{"formula": "Ca2GaAlO5", "space_group": "Ima2", "property": "Pockels effect", "method": {"name": "r²SCAN perturbation theory for χ⁽²⁾, the Raman tensors, the Born charges and the vibrations at Γ, in a clamped cell at 0 K and at low optical frequency", "program": "The DFT code, with our own scripts for combining those by Veithen, Gonze and Ghosez's formula", "known_error": "In our tests on ten bulk crystals with gaps over 1.5 eV in r²SCAN, a main entry was typically 16% from the measured one and 0.6 to 1.3 times it, but three or four times off against films of AlN and GaN, and other entries were rougher."}, "notes": ["r is in Voigt's notation, with x, y and z along a, b and c. Symmetry gives the entries that aren't listed, and all change sign in the inverted crystal.", "Each largest value is over all polarisations of the light and directions of the field. The field's sense, which isn't given, is the one that makes r positive, and its parts' signs follow that.", "A field E changes the refractive index n by −n³rE/2.", "The remaining notes are on the crystal's structure and ground state.", "The gap in r²SCAN is typically 20 to 30% too narrow, by our tests."], "structure": {"cell": {"a": 14.725, "b": 5.388, "c": 5.236}, "sites": [["Ca", "8c", 0.1056, 0.0222, 0], ["Ga", "4b", 0.25, 0.5685, 0.0443], ["Al", "4a", 0, 0, 0.4926], ["O", "4b", 0.25, 0.6117, 0.4026], ["O", "8c", 0.0095, 0.7475, 0.2435], ["O", "8c", 0.1375, 0.0549, 0.4733]], "relaxed_in": "r²SCAN", "starting_structure": "a calculated one from the Open Quantum Materials Database"}, "values": {"largest_r_pm_per_V": 1.02, "largest_n3r_pm_per_V": 6.8, "largest_n3r_over_the_permittivity_along_the_field_pm_per_V": 0.5, "of_the_largest_r": {"light_polarised": "along a", "field": "along c", "electrons_part_pm_per_V": 0.33, "ions_part_pm_per_V": 0.69, "clamped_permittivity_along_the_field": 14.6, "vibrations_that_give_most": [{"frequency_cm-1": 410, "part_pm_per_V": 0.43, "kinetic_energy": "82% on O and 13% on Ga"}, {"frequency_cm-1": 171, "part_pm_per_V": 0.36, "kinetic_energy": "52% on Ga, 26% on O and 22% on Ca"}, {"frequency_cm-1": 226, "part_pm_per_V": 0.3, "kinetic_energy": "60% on O, 19% on Ga and 14% on Ca"}]}, "of_the_largest_n3r_over_the_permittivity": {"light_polarised": "at θ = 53° from z and φ = 0° from x", "field": "at θ = 77° from z and φ = 0° from x", "refractive_index": 1.866, "r_pm_per_V": 0.93, "electrons_part_pm_per_V": 0.37, "ions_part_pm_per_V": 0.57, "clamped_permittivity_along_the_field": 12.1, "vibrations_that_give_most": [{"frequency_cm-1": 245, "part_pm_per_V": 0.49, "kinetic_energy": "85% on O and 13% on Ca"}, {"frequency_cm-1": 225, "part_pm_per_V": 0.26, "kinetic_energy": "45% on O, 37% on Ca and 17% on Al"}]}, "r_pm_per_V": {"r13": 1.02, "r33": -0.99, "r51": 0.93, "r23": 0.52, "r42": 0.16}, "electrons_parts_pm_per_V": {"r13": 0.33, "r33": -0.07, "r51": 0.35, "r23": 0.13, "r42": 0.13}, "ions_parts_pm_per_V": {"r13": 0.69, "r33": -0.92, "r51": 0.58, "r23": 0.39, "r42": 0.02}, "refractive_indices_for_light_polarised": {"along a": 1.884, "along b": 1.829, "along c": 1.834}}, "ground_state": {"method": "r²SCAN", "program": "dft", "energy_above_hull_meV_per_atom": 0, "magnetic_order": "none"}, "notes_on_the_results": {"notes": ["The electrons' response keeps r²SCAN's own gap, which is about 3.4 eV on its k-mesh, though a mesh can miss the band edges. The cell is clamped, as above its acoustic resonances, so the part that a piezoelectric strain adds is left out.", "The product n³r is largest for about the same light and field as r."]}, "run_times": {"this_property": ["r²SCAN DFPT Raman tensors and χ⁽²⁾ with their ground state (18 atoms, 3×3×3 k-mesh, 5×5×5 k-mesh for the density and further k-points of its own for the field's response): 65 s on 16 vCPUs (Intel Xeon).", "r²SCAN DFPT Γ-point phonons, permittivity and Born charges with their ground state (18 atoms, 72 k-points, further k-points of its own for the field's response): 40 s on 16 vCPUs (AMD EPYC).", "Together these used 28 vCPU-minutes."]}}